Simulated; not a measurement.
{"formula": "Ca5Sn2", "space_group": "Cccm", "property": "relaxed structure and formation energy", "method": {"name": "r²SCAN", "program": "dft", "known_error": "On alloys and other crystals with few anions or none in our tests, it missed measured formation enthalpies by 0.05 eV per atom and volumes by 1.5% on average. Its competing phases and elements may have used any of our builds. Put on one zero, their energies agreed within 0.13 meV per atom in nine of ten, but about one magnetic run in fifty ended in another state."}, "notes": ["A learned potential took the relaxation's first steps, and DFT finished it. No distortion of lower symmetry was looked for, except any that an order of spins or orbitals brings, so the crystal may be unstable against one.", "The values with spin–orbit coupling rest on a further run, with no atom moved. All the others leave it out.", "The hull is built from a list of measured and predicted phases of these elements, in the same method. Most of those were relaxed by a learned potential and then loosely by DFT, which in a few left the potential's cell as it was.", "A label such as Ca1 counts that element's sites, in the structure's order.", "The formation energy is relative to fcc Ca and grey Sn.", "Our list of phases has no other structure of this formula, so none was compared.", "r²SCAN puts grey tin, the reference for Sn, about 0.1 eV per atom too far below white tin, the metal (against the real difference in Mehl et al., arXiv:2010.07168). So a metal's formation energy can be about 0.1 eV too high for each Sn atom, as our fit to measured intermetallics also finds, with a wide scatter. That changes its energy above the hull only where elemental Sn is a competing phase."], "caution": "Some of these results are doubtful; see the notes after them.", "structure": {"cell": {"a": 7.682, "b": 16.65, "c": 7.121}, "sites": [["Ca", "4a", 0, 0, 0.25], ["Ca", "8h", 0, 0.2344, 0.25], ["Ca", "8l", 0.1541, 0.4126, 0], ["Sn", "8l", 0.2508, 0.6116, 0]], "relaxed_in": "r²SCAN", "before_relaxation": {"source": "a calculated one from the Alexandria database", "space_group": "Cccm", "cell": {"a": 7.733, "b": 16.623, "c": 7.123}, "sites": [["Ca", "4a", 0, 0, 0.25], ["Ca", "8h", 0, 0.2345, 0.25], ["Ca", "8l", 0.1547, 0.4129, 0], ["Sn", "8l", 0.2491, 0.6129, 0]]}}, "values": {"formation_energy_eV_per_atom": -0.606, "energy_above_hull_meV_per_atom": 50, "cohesive_energy_eV_per_atom": 3.03, "band_gap_eV": 0.0, "states_at_fermi_level_per_eV_per_atom": 0.17, "unenhanced_sommerfeld_coefficient_mJ_per_K2_per_mol_of_atoms": 0.41, "density_g_per_cm3": 3.19, "volume_Å3_per_atom": 32.53, "magnetic_order": "none", "formation_energy_with_spin_orbit_eV_per_atom": -0.607, "band_gap_with_spin_orbit_eV": 0.0, "states_at_fermi_level_with_spin_orbit_per_eV_per_atom": 0.18, "dimensions_of_bonding": 3, "is_polar": false, "nearest_neighbours_Å": {"Ca–Sn": 3.14}, "neighbours": {"Ca1": "4 Sn at 3.21 Å and 8 Ca (4 at 3.51, 2 at 3.56 and 2 at 3.90 Å)", "Ca2": "4 Sn (2 at 3.32 and 2 at 3.67 Å) and 9 Ca at 3.56 to 4.03 Å", "Ca3": "4 Sn (1 at 3.14, 1 at 3.40 and 2 at 3.66 Å) and 7 Ca at 3.51 to 4.03 Å", "Sn": "10 Ca at 3.14 to 3.67 Å"}, "lowest_mixture_of_other_formulas": [{"formula": "Ca2Sn", "space_group": "Pnma", "share_of_atoms": 0.857, "formation_energy_eV_per_atom": -0.766, "structure_is_from": "the Materials Project"}, {"formula": "Ca", "share_of_atoms": 0.143}], "energy_above_that_mixture_meV_per_atom": 50}, "notes_on_the_results": {"notes": ["The states at the Fermi level are averaged over about 0.1 eV. Its bands overlap so little that this average may be what gives it most of them, so they and the Sommerfeld coefficient are only rough.", "The relaxed crystal is itself among the listed phases, one from Alexandria.", "No moments survive from a start with parallel spins.", "It has no gap, as the valence and conduction bands overlap, by at least 0.06 eV.", "With spin–orbit coupling it has no gap, as the valence and conduction bands overlap by at least 0.06 eV. Without it there is none, as they overlap by at least 0.06 eV. The two overlaps come from different k-points, so a change in them needn't all be the coupling's.", "Its bands, in r²SCAN, touch or overlap only slightly, and that functional can close a real gap."]}, "run_times": {"relaxation_and_ground_state": ["The learned potential PET-MAD, first guess at the structure, which DFT may not use (14 atoms): 16 s on 4 vCPUs (Intel Xeon).", "r²SCAN single point, 3 runs (14 atoms): from 14 s (90 k-points, light settings) to 42 s (90 k-points, spin-polarised, light settings) on 4 vCPUs, summing to 74 s.", "r²SCAN single point (14 atoms, 200 k-points): 10 s on 16 vCPUs (AMD EPYC).", "r²SCAN relaxation (14 atoms, 90 k-points, 4 steps): 10 s on 16 vCPUs (AMD EPYC).", "r²SCAN single point with band energies (14 atoms, 90 k-points, bands at 114 k-points): 14 s on 16 vCPUs (AMD EPYC).", "r²SCAN single point with band energies, 2 runs (14 atoms, 90 k-points): 21 s (bands at 10 k-points) and 28 s (bands at 14 k-points) on 4 vCPUs (Intel Xeon 6975P-C).", "r²SCAN single point with density of states (14 atoms, 48 k-points, 384-point k-mesh for the density of states): 20 s on 16 vCPUs (AMD EPYC).", "r²SCAN+SOC single point with density of states (14 atoms, 48 k-points, 384-point k-mesh for the density of states): 3.0 min on 16 vCPUs (AMD EPYC).", "r²SCAN+SOC single point with band energies (14 atoms, 48 k-points, bands at 12 k-points): 30 s on 16 vCPUs (AMD EPYC).", "Together these used 80 vCPU-minutes."]}}